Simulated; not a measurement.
{"formula": "MoNi9Ga2", "space_group": "P4/mmm", "property": "orbital make-up of the electronic states", "method": {"name": "r²SCAN, with Löwdin's projections of the states", "program": "our DFT code", "known_error": "In our tests on 61 crystals, our DFT code and VASP agreed within 0.05 eV on a centre and 1 point on a share nine times in ten, but another choice of orbitals often changes a share by 10 to 60% of itself, and typically moves a centre by 0.1 eV, or by 0.3 for an early metal's d and 0.7 for a metal's p."}, "notes": ["Our DFT code projects the states on free atoms' orbitals, made orthogonal by Löwdin's method, and our own script averages over energy, so counts and shares are approximate.", "A shell's centre is the mean energy of the middle 80% of its filled states, over all its element's atoms, and its marks are the means around their 10% and 90% points. Its count includes its share of the bonds, so a formally empty shell has one too.", "Energies are from the Fermi level, and states are counted down to −12 eV, or −17 for Mo 4d, Ga 4s and Ga 4p. A shell may have gaps between its marks, so its centre is a mean and needn't be a level. Weight in a distant band can pull a mark far out, and the centre too.", "Densities of states are of both spins, and are converged to about 5%, except beside narrow peaks and in dips. Those at the Fermi level are averaged over about 0.1 eV, so beside a steep edge they take in its tail.", "The rest of the states lies in shells that aren't named, such as most elements' outer s, or in no orbital, as between the atoms. Most metals' empty p shells aren't projected on, so their neighbours' counts and shares take in part of that weight."], "values": {"filled_shells": {"Mo 4d": {"electrons_per_atom": 5.3, "centre_eV": -3.93, "lower_mark_eV": -5.7, "upper_mark_eV": -1.4}, "Ni 3d": {"electrons_per_atom": 8.8, "centre_eV": -2.15, "lower_mark_eV": -4.1, "upper_mark_eV": -0.7}, "Ga 4s": {"electrons_per_atom": 1.3, "centre_eV": -7.63, "lower_mark_eV": -9.9, "upper_mark_eV": -2.8}, "Ga 4p": {"electrons_per_atom": 2.5, "centre_eV": -4.39, "lower_mark_eV": -7.5, "upper_mark_eV": -1.9}}, "states_at_the_fermi_level_per_eV_per_atom": 0.38, "mean_states_per_eV_per_atom_in_ranges_from_the_fermi_level": {"−1.5 to 0 eV": 1.61, "−0.3 to 0 eV": 0.61, "0 to 0.3 eV": 0.52, "0 to 1.5 eV": 0.65}, "shares_at_the_fermi_level_percent": {"Ni 3d": 71, "Mo 4d": 17, "Ga 4p": 6, "Ga 4s": 1, "the rest": 5}, "states_at_the_fermi_level_per_eV_per_atom_of_its_element": {"Mo 4d": 0.76, "Ni 3d": 0.36, "Ga 4s": 0.024, "Ga 4p": 0.13}}, "structure": {"cell": {"a": 3.563, "c": 10.598}, "sites": [["Mo", "1a", 0, 0, 0], ["Ni", "1c", 0.5, 0.5, 0], ["Ni", "2e", 0, 0.5, 0.5], ["Ni", "2h", 0.5, 0.5, 0.3339], ["Ni", "4i", 0, 0.5, 0.1665], ["Ga", "2g", 0, 0, 0.3387]], "relaxed_in": "r²SCAN", "starting_structure": "a calculated one from the Alexandria database"}, "ground_state": {"method": "r²SCAN", "program": "our DFT code", "energy_above_hull_meV_per_atom": 0, "magnetic_order": "none"}, "notes_on_the_results": {"notes": ["Within 1.5 eV of the Fermi level the density of states, per eV and atom and averaged over about 0.1 eV, is highest (2.63) at −1.15 eV. Within 1.5 eV of the Fermi level it is lowest (0.33) at +1.25 eV."]}, "run_times": {"this_property": ["Our DFT code, r²SCAN single point with density of states (12 atoms, 400 k-points, 2,268-point k-mesh for the density of states): 26 s on 16 vCPUs (AMD EPYC)."]}}